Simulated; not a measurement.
{"formula": "BiSnIrO6", "space_group": "P-31c", "property": "Mössbauer parameters", "of": {"nucleus": "193Ir"}, "method": {"name": "r²SCAN", "program": "dft", "known_error": "These runs use the DFT code's usual PAW data, as the ground state did."}, "notes": ["The hyperfine field rests on the calculated magnetic order, leaves out its orbital and dipolar parts, which can be as large, and isn't given as a value. It has hardly been tested at this nucleus, and may be several times off.", "Spin–orbit coupling is left out, which can move the gradients at and beside Bi, Sn and Ir. In our tests it moved some heavy elements' by next to nothing, and Bi's in Bi₂Se₃ by over half.", "The gradients are those of the magnetic state, whose order, uneven filling of the orbitals or slight distortion can give a site a gradient or an asymmetry that the structure's symmetry forbids.", "The gradient at Ir depends on how its open d shell is filled, which spin–orbit coupling, left out here, can change. In our tests on four salts of Fe with nearly degenerate d orbitals, the splittings were mostly 1.6 to 3 times too large.", "The remaining notes are on the crystal's structure and ground state.", "Without a U, r²SCAN can turn an insulating oxide or halide with moments into a metal.", "The magnetic orders were compared without spin–orbit coupling, which is strong on Ir, and can change which is lowest.", "r²SCAN can give a metal moments that are too large, or that the real one lacks, and can choose the wrong order."], "values": {"sites": {"Ir": {"isomer_shift_mm_per_s": -0.19, "quadrupole_splitting_mm_per_s": -0.14, "Vzz_1e21_V_per_m2": -0.88, "asymmetry": 0.19, "Vzz_axis": "along c", "contact_hyperfine_field_T": null}}}, "structure": {"cell": {"a": 5.34, "c": 9.727}, "sites": [["Bi", "2b", 0, 0, 0], ["Sn", "2c", "1/3", "2/3", 0.25], ["Ir", "2d", "2/3", "1/3", 0.25], ["O", "12i", 0.0148, 0.3715, 0.6389]], "relaxed_in": "r²SCAN", "starting_structure": "a calculated one from the Alexandria database"}, "ground_state": {"method": "r²SCAN", "program": "dft", "energy_above_hull_meV_per_atom": 72, "magnetic_order": "ferromagnetic"}, "notes_on_the_results": {"notes": ["The parameters are for atoms at rest. Velocities are for the γ ray of 73 keV. The splitting has the sign of eQVzz, for the ground level's tabulated quadrupole moment Q of +751 mb (Stone, IAEA, INDC(NDS)-0833, 2021).", "At Ir, a coarser mesh of k-points changes the quadrupole splitting by 0.03 mm/s.", "At Ir the calculation gives a contact hyperfine field of −51.4 T, counted as positive along the crystal's net spin moment.", "By Löwdin's projections in the DFT code, Ir's d orbitals hold 6.78 electrons, and dxy + dx²−y² − (dxz + dyz)/2 − dz² is −0.07, with z along the axis of Vzz. These counts move charge from anions to cations, so they compare only between sites with like neighbours, and to about 0.03 electron. A positive imbalance makes Vzz more positive, but uneven p orbitals, which aren't counted, often outweigh it.", "The isomer shift is against Ir metal, from the density at the nucleus by a straight line that is fitted to the measured shifts of 7 sites. So few sites make the known error itself unsure, and five of them are complex ions, which we calculated in salts of our own choice."]}, "run_times": {"this_property": ["r²SCAN single point with electric field gradients (18 atoms, 768 k-points, spin-polarised): 97 s on 16 vCPUs (Intel Xeon).", "r²SCAN single point with electric field gradients on a coarser k-mesh as a check (18 atoms, 360 k-points, spin-polarised): 1.9 min on 16 vCPUs (Intel Xeon).", "r²SCAN single point (18 atoms, 360 k-points, spin-polarised): 65 s on 16 vCPUs (AMD EPYC).", "Together these used 73 vCPU-minutes."]}}